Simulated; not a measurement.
{"formula": "Sc6NiZn5", "space_group": "Cmmm", "property": "electric field gradients and quadrupole couplings", "method": {"name": "r²SCAN", "program": "our DFT code", "known_error": "In our tests on 74 crystals, 83 quadrupole couplings of various elements lay typically 10% from the measured ones, and within 25% four times in five, though small ones can be far off."}, "notes": ["The gradients are for atoms at rest. Vzz is the tensor's principal value of largest size. A coupling is the size of eQVzz/h, for the isotope's tabulated quadrupole moment Q (Stone, IAEA, INDC(NDS)-0833, 2021). A site's number counts its element's sites in the structure's order.", "The gradient at Ni is less sure than the known error says. In our repeats of gradients over 0.3 × 10²¹ V/m² that passed our other checks, our DFT code's and VASP's sizes differed by over a quarter at 17 of 48 sites of Ni and 12 of 44 of Ir, against 4% of all others."], "caution": "Some of these results are doubtful; see the notes after them.", "values": {"sites": {"Sc1": {"Vzz_1e21_V_per_m2": -0.82, "asymmetry": 0.17, "Vzz_axis": "along a", "isotope": "45Sc", "quadrupole_coupling_size_MHz": 4.38, "highest_NQR_line_MHz": 0.936}, "Sc2": {"Vzz_1e21_V_per_m2": -0.45, "asymmetry": 0.63, "Vzz_axis": "along its bonds to Ni and Zn", "isotope": "45Sc", "quadrupole_coupling_size_MHz": 2.37, "highest_NQR_line_MHz": 0.486}, "Ni": {"Vzz_1e21_V_per_m2": -0.99, "asymmetry": 0.14, "isotope": "61Ni", "quadrupole_coupling_size_MHz": 3.86, "highest_NQR_line_MHz": 1.94}, "Zn1": {"Vzz_1e21_V_per_m2": 0.58, "asymmetry": 0.37, "isotope": "67Zn", "quadrupole_coupling_size_MHz": 1.71, "highest_NQR_line_MHz": 0.5}, "Zn2": {"Vzz_1e21_V_per_m2": -0.03}, "Zn3": {"Vzz_1e21_V_per_m2": -0.3, "asymmetry": 0.46, "isotope": "67Zn", "quadrupole_coupling_size_MHz": 0.878, "highest_NQR_line_MHz": 0.254}}}, "structure": {"cell": {"a": 4.666, "b": 13.962, "c": 6.614}, "sites": [["Sc", "4k", 0, 0, 0.2401], ["Sc", "8n", 0, 0.3381, 0.2444], ["Ni", "2b", 0.5, 0, 0], ["Zn", "2c", 0.5, 0, 0.5], ["Zn", "4i", 0, 0.171, 0], ["Zn", "4j", 0, 0.169, 0.5]], "relaxed_in": "r²SCAN", "starting_structure": "a calculated one from the Alexandria database"}, "ground_state": {"method": "r²SCAN", "program": "our DFT code", "energy_above_hull_meV_per_atom": 6, "magnetic_order": "none"}, "notes_on_the_results": {"notes": ["At Ni, Zn1, Zn2 and Zn3, a coarser mesh of k-points may change the gradient by up to a quarter, or by 0.04 × 10²¹ V/m² where it is small.", "At Zn2 the asymmetry comes out as 0.33, and 67Zn's coupling and highest NQR line as 0.089 and 0.026 MHz. Only Vzz is given as a value, and it shows only that the gradient is near zero, since in a metal so small a one may be mostly the k-mesh's noise."]}, "run_times": {"this_property": ["Our DFT code, r²SCAN single point with electric field gradients, 2 runs (12 atoms): 12 s (432 k-points) and 24 s (900 k-points) on 16 vCPUs (AMD EPYC)."]}}